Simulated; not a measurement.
{"formula": "Li2In2GeSe6", "space_group": "Cc", "property": "relaxed structure and ground state", "method": {"name": "r²SCAN+D3", "program": "dft", "in_general": "The crystal is relaxed with density functional theory in a plane-wave PAW code, using r²SCAN+D3, with spin. That is r²SCAN, a meta-GGA functional, with the D3(BJ) correction for dispersion forces. DFT starts from a learned potential's guess (PET-MAD or PET-OMat) where that lies near the starting structure, and from the starting structure too where the guess goes far. A few collinear magnetic orders are tried wherever a moment survives, and the relaxation keeps the starting symmetry unless such an order lowers it. All this is at 0 K, for perfectly ordered crystals, without zero-point energy, spin–orbit coupling or a Hubbard U. D3 adds an attraction between pairs of atoms, whose strength goes by their elements and their numbers of neighbours. It is used with Becke–Johnson damping and without its three-body term. D4 has one, but its pair terms differ too, since they depend on charges and have other fitted numbers. In the binding between layers, chains or molecules, that difference outweighed the triples in about half of 38 crystals that we compared. For some elements the pairs' strength can change abruptly with the number of neighbours, which put steps of up to 75 meV per atom in the energies of their measured crystals as we scaled the cells. Such steps turned up with Cr, Mn, Fe, Co, Ni, Ge, Mo, Tc, Ru, Pd, In, Sn, W, Re, Tl and Pb, though seldom with some of them."}, "notes": ["The dispersion term of r²SCAN+D3 can change abruptly with an atom's number of neighbours. As we scaled measured crystals' cells, this put steps of up to 5 meV per atom in the energies of some with Ge, and of up to 5 meV per atom in the energies of some with In. We didn't check this crystal or its elements' references for such a step. One could make its cell and energy wrong."], "structure": {"cell": {"a": 12.756, "b": 7.434, "c": 12.688, "beta": 110.08}, "sites": [["Li", "4a", 0, 0.1011, 0], ["Li", "4a", 0.2106, 0.2943, 0.667], ["In", "4a", 0.0229, 0.4066, 0.3138], ["In", "4a", 0.3456, 0.0706, 0.0097], ["Ge", "4a", 0.2747, 0.2338, 0.2514], ["Se", "4a", 0.018, 0.2542, 0.4967], ["Se", "4a", 0.1963, 0.2623, 0.0575], ["Se", "4a", 0.2029, 0.9771, 0.3057], ["Se", "4a", 0.2291, 0.4864, 0.3362], ["Se", "4a", 0.3967, 0.2303, 0.623], ["Se", "4a", 0.468, 0.2496, 0.3033]], "relaxed_in": "r²SCAN+D3", "starting_structure": "a measured one from the Crystallography Open Database", "before_relaxation": {"space_group": "Cc", "cell": {"a": 12.723, "b": 7.453, "c": 12.67, "beta": 109.83}, "sites": [["Li", "4a", 0, 0.099, 0], ["Li", "4a", 0.2073, 0.306, 0.6514], ["In", "4a", 0.0189, 0.4084, 0.3067], ["In", "4a", 0.3421, 0.0711, 0.0029], ["Ge", "4a", 0.2721, 0.2323, 0.2472], ["Se", "4a", 0.0131, 0.2558, 0.4877], ["Se", "4a", 0.1963, 0.264, 0.0536], ["Se", "4a", 0.1995, 0.9772, 0.3009], ["Se", "4a", 0.2247, 0.4853, 0.3295], ["Se", "4a", 0.3947, 0.2253, 0.6164], ["Se", "4a", 0.4654, 0.248, 0.299]]}}, "values": {"volume_Å3_per_atom": 25.68, "density_g_per_cm3": 4.64, "formation_energy_eV_per_atom": -0.837, "band_gap_eV": 1.65, "least_direct_gap_eV": 1.65, "magnetic_order": "none"}, "measured": ["Measured at an unlisted temperature: a = 12.723 Å, b = 7.453 Å, c = 12.670 Å and β = 109.83° (Yin et al., Inorganic Chemistry, 2012; COD 4329226). The relaxed volume is the same. In the measured cell, the relaxed fractional coordinates put every atom within 0.15 Å of its measured place."], "notes_on_the_results": {"notes": ["Relaxed Li₂In₂GeSe₆: space group Cc, 22 atoms in the primitive cell, 25.68 Å³ per atom, 4.64 g/cm³", "Neighbours: Li1 and Li2 have 4 Se at 2.63 to 2.70 Å [LiSe₄, with angles of 84 to 123°]. In1 and In2 have 4 Se at 2.60 to 2.64 Å [InSe₄, with angles of 89 to 118°]. Ge has 4 Se (1 at 2.32, 2 at 2.33 and 1 at 2.34 Å) [GeSe₄ tetrahedron, angles 104 to 116°]. Se1 and Se5 have 2 In at 2.60 to 2.62 Å and 2 Li at 2.65 to 2.67 Å. Se2, Se3, Se4 and Se6 have 1 Ge at 2.32 to 2.34 Å, 1 In at 2.61 to 2.64 Å and 1 Li at 2.63 to 2.70 Å. The shortest Li–Ge distance is 3.67 Å, In–Ge 3.69 Å and In–In 3.90 Å.", "DFT ends in this structure both from the starting structure and from a learned potential's guess.", "Formation energy: −0.837 eV per atom, from bcc Li (space group Im-3m), fcc In (space group Fm-3m, not its usual form), Ge (space group Fd-3m) and trigonal Se (space group P3_121).", "Magnetism: no moments survive from a start with parallel spins.", "Band gap (r²SCAN+D3): 1.65 eV, direct, at Γ."]}, "run_times": {"this_calculation": ["The learned potential PET-MAD, first guess at the structure, which DFT may not use (22 atoms): 12 s on 4 vCPUs (AMD EPYC).", "r²SCAN+D3 single point, 2 runs (22 atoms, 18 k-points, spin-polarised): 60 to 62 s each on 4 vCPUs (Intel Xeon).", "r²SCAN+D3 single point (22 atoms, 75 k-points): 28 s on 16 vCPUs (AMD EPYC).", "r²SCAN+D3 relaxation, 2 runs (22 atoms): 11 s (15 k-points, 5 steps) and 17 s (18 k-points, 6 steps) on 16 vCPUs (AMD EPYC).", "r²SCAN+D3 single point with band energies, 2 runs (22 atoms, 18 k-points): 20 s (bands at 15 k-points) and 39 s (bands at 54 k-points) on 16 vCPUs (Intel Xeon).", "r²SCAN+D3 single point with band energies (22 atoms, 18 k-points, bands at 5 k-points): 29 s on 4 vCPUs (AMD EPYC).", "s-dftd3, D3 dispersion energies at several volumes (22 atoms): 1 s on 4 vCPUs (AMD EPYC).", "Together these used 42 vCPU-minutes."]}}